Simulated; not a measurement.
{"property": "core-level binding energies and their shifts (XPS)", "surface": "bare W(110)", "species": "SnCl4 (tin tetrachloride), after a reaction on the surface. It is split into Sn (bonded to the surface's W) and 4 × Cl (bonded to the surface's W). Within the adsorbate 4 Sn–Cl bonds opened.", "structure_from": "r²SCAN+rVV10 in our DFT code relaxed it, after a search with a learned potential. That search was for the whole adsorbate and met this product on the way, so other products may lie lower, and the barrier to it wasn't calculated. In that functional it lies at -8.15 eV from the clean slab and the free adsorbate.", "series": ["Core levels of the products of the adsorption of the compounds MCl4 on bare W(110), changing the central atom M", "Core levels of the products of the adsorption of SnCl4 on the close-packed faces of bare metals, changing the metal", "Core levels of the products of the adsorption of SnCl4 on the metals, nitrides and oxides that meet in selective deposition, changing the surface"], "slab": "The slab was cut from the bulk crystal, with 4 atomic layers. The lowest 2 are held at the bulk's places. Here its cell has 64 W, Sn and 4 Cl in all, on 1.13 nm², which makes 0.88 of the added species per nm².", "definition": "A binding energy is the energy that takes one electron out of that atom's core shell, with the other electrons relaxed and the nuclei held, as in the main line of an X-ray photoelectron spectrum (XPS). It counts from the Fermi level. For a shift from a gas, the clean face's work function is added. A shift is this line less the other, so that a positive one is a higher binding energy. Its initial-state part is the change in the depth of the shell's Kohn–Sham level without a hole, and its final-state part is the rest, which is negative where the hole is better screened. Satellites, multiplets and vibrations are left out.", "method": "Plane-wave PAW DFT in VASP 6.6.1, in r²SCAN, RPBE and PBEsol, all on that one structure, with a cutoff of 450 eV, real-space projectors, Gaussian smearing of 0.15 eV, a Γ-centred 3×3 mesh, and the Coulomb kernel cut off across the vacuum. The PAW files are W_sv_GW, Sn_d and Cl_GW. Each energy is the difference of two self-consistent total energies, with and without the hole (ΔSCF). The hole is spherical and has no spin, and the rest of the core is frozen. The runs have no spin. The electron goes to the Fermi level. Our own classical correction, for a charge and its mirror image with the calculated dipole, takes out the repulsion of the hole's periodic images. Charges are Bader's, from critic2, and count the hole's own. They're only a rough guide to a shift, since a hole makes its atom's basin swell, and the border between two atoms of one element moves easily. So a species' gain of Bader electrons overstates what the hole draws from the slab, most of all where its atom is bonded to the surface. A bond here is a distance within about 0.4 Å of the sum of two covalent radii.", "scale": "The calculation gives only differences, so each functional is made to match one measured line of each element, which no shift depends on: Sn 3d5/2 at 484.9 eV from the Fermi level in white tin (as given by the X-Ray Data Booklet); Cl 2p3/2 at 207.39 eV in HCl gas (as given by Beach, 1985); W 4f7/2 at 31.4 eV from the Fermi level in tungsten (as given by the X-Ray Data Booklet).", "known_errors": "Our lab check was on faces of metals, clean and with atoms or small molecules. r²SCAN missed 19 measured shifts of the substrate's own top atoms by 0.07 eV on average, or 20% of their mean size (RPBE by 0.06 eV and PBEsol by 0.06 eV), and by 0.1 at most, and had the right sign in 15 of the 15 of 0.2 eV or more. It missed 34 binding energies by 0.20 eV on average, or 0.05% (RPBE by 0.26 eV and PBEsol by 0.27 eV), and by 0.7 at most. In a change of those from one species or surface to another it missed by 0.29 eV, or 23% of the changes' mean size. That met our own marks. It had no case like this one, with such a species on this sort of substrate, so these values' errors may be larger. The scale of Sn is set in a metallic crystal, and carries over to other materials less well. On such scales r²SCAN's binding energies of gases were off from measurements by -0.1 to +0.1 eV for Sn, -1.2 to -0.3 eV for Ti, -1.1 to -0.3 eV for Cr, +0.3 to +0.4 eV for Fe and +0.2 to +0.9 eV for Co (at most 0.3%), and no other element was tested. A distance between such a line and another element's has that error too, and shifts between like compounds should be surer. On the molecules by which we chose the PAW files, r²SCAN's shifts differed on average from those of all-electron PySCF, whose whole core relaxes, by 0.03 eV for Sn (1%; 5 molecules; 0.17 eV in the final-state part alone), 0.09 eV for Cl (3%; 7 molecules; 0.03 eV in the final-state part alone) and 0.07 eV for W (1%; 4 molecules; 0.03 eV in the final-state part alone). In tests on Al, Cu or Ru, a line moved by 0.02 eV on average and 0.07 at most with the holes twice as far apart, at the same coverage (6 holes, in PBEsol); by 0.01 eV on average and 0.02 at most with a finer k-mesh (6 holes, in PBEsol); by 0.04 eV on average and 0.14 at most with a cutoff of 600 eV and exact projectors (6 holes, in r²SCAN). At the top of a tall species the holes' distance moved one by 0.11 eV. No thicker slab of a metal was tested. No shift of a surface species from a free molecule was checked against measurements, and such a one also has the error of the face's vacuum level. The lines are for this coverage, and include the field of the species in the other cells. In three PBEsol tests outside metals, a quarter of the coverage moved a line by 0.14 to 0.37 eV, or 14 to 27% of the species' change to the vacuum level. A line also depends on its structure: bonds 0.02 Å shorter moved one molecule's Hf 4f by 0.22 eV.", "substrate": {"about": "Its own lines are of a hole in a supercell of 64 atoms of the bulk crystal, at the slab's calculated lattice. The scales' crystals have lattices of their own, so even a pure metal's line can differ a little from the one that sets its scale.", "binding_energy_eV": {"W 4f7/2": {"r²SCAN": 31.39, "RPBE": 31.39, "PBEsol": 31.39}}, "clean_face's_work_function_eV": {"r²SCAN": 4.92, "RPBE": 4.68, "PBEsol": 4.92}, "work_function_with_the_species_in_r²SCAN_eV": 4.59}, "lines": [{"line": "Sn 3d5/2", "atom": "Sn1", "which_is": "Sn, bonded to 4 W of the surface", "atoms_like_it_with_itself": 1, "bond_lengths_ang": {"surface W": [2.73, 2.83, 3.08, 3.14]}, "height_over_the_clean_face's_outermost_heavy_atom_ang": 2.3, "binding_energy_eV": {"r²SCAN": 484.04, "RPBE": 484.1, "PBEsol": 484.13}, "shifts": [{"from": "free SnCl4's Sn bonded to 4 Cl", "eV": {"r²SCAN": -6.04, "RPBE": -5.89, "PBEsol": -5.67}, "initial-state_part_in_r²SCAN_eV": -2.64, "final-state_part_in_r²SCAN_eV": -3.4}], "in_r²SCAN": {"bader_charge_without_and_with_the_hole_e": [0.02, -0.25], "species'_gain_of_bader_electrons_with_the_hole": 1.26, "correction_for_the_hole's_images_already_included_eV": 0.0}}, {"line": "Cl 2p3/2", "atom": "Cl2", "which_is": "Cl, bonded to 3 W of the surface", "atoms_like_it_with_itself": 4, "bond_lengths_ang": {"surface W": [2.49, 2.57, 2.59]}, "height_over_the_clean_face's_outermost_heavy_atom_ang": 1.9, "binding_energy_eV": {"r²SCAN": 199.57, "RPBE": 199.61, "PBEsol": 199.64}, "shifts": [{"from": "free SnCl4's Cl bonded to Sn", "eV": {"r²SCAN": -1.79, "RPBE": -1.87, "PBEsol": -1.71}, "initial-state_part_in_r²SCAN_eV": 1.03, "final-state_part_in_r²SCAN_eV": -2.82}], "in_r²SCAN": {"bader_charge_without_and_with_the_hole_e": [-0.64, -0.12], "species'_gain_of_bader_electrons_with_the_hole": 0.52, "range_of_the_like_atoms'_initial-state_shifts_from_this_one_eV": [-0.03, 0.14], "correction_for_the_hole's_images_already_included_eV": 0.0}}, {"line": "W 4f7/2", "atom": "W3", "which_is": "surface W bonded to 10 W, and to Cl and Sn of the species", "atoms_like_it_with_itself": 2, "bond_lengths_ang": {"W": "2.66 to 3.27", "species Cl": [2.65], "species Sn": [2.83]}, "height_over_the_clean_face's_outermost_heavy_atom_ang": 0.1, "binding_energy_eV": {"r²SCAN": 31.22, "RPBE": 31.23, "PBEsol": 31.23}, "shifts": [{"from": "the substrate's own line", "eV": {"r²SCAN": -0.17, "RPBE": -0.16, "PBEsol": -0.16}, "initial-state_part_in_r²SCAN_eV": -0.06, "final-state_part_in_r²SCAN_eV": -0.11}], "in_r²SCAN": {"bader_charge_without_and_with_the_hole_e": [0.07, -0.52], "range_of_the_like_atoms'_initial-state_shifts_from_this_one_eV": [0.0, 0.12], "correction_for_the_hole's_images_already_included_eV": 0.0}}, {"line": "W 4f7/2", "atom": "W4", "which_is": "surface W bonded to 10 W, and to 2 Cl of the species", "atoms_like_it_with_itself": 1, "bond_lengths_ang": {"W": "2.68 to 3.21", "species Cl": [2.57, 2.61]}, "height_over_the_clean_face's_outermost_heavy_atom_ang": 0.1, "binding_energy_eV": {"r²SCAN": 31.46, "RPBE": 31.45, "PBEsol": 31.46}, "shifts": [{"from": "the substrate's own line", "eV": {"r²SCAN": 0.07, "RPBE": 0.06, "PBEsol": 0.07}, "initial-state_part_in_r²SCAN_eV": 0.26, "final-state_part_in_r²SCAN_eV": -0.19}], "in_r²SCAN": {"bader_charge_without_and_with_the_hole_e": [0.24, -0.29], "correction_for_the_hole's_images_already_included_eV": 0.0}}, {"line": "W 4f7/2", "atom": "W5", "which_is": "surface W bonded to 10 W, and to Cl of the species", "atoms_like_it_with_itself": 8, "bond_lengths_ang": {"W": "2.67 to 3.19", "species Cl": [2.46]}, "height_over_the_clean_face's_outermost_heavy_atom_ang": 0.0, "binding_energy_eV": {"r²SCAN": 31.26, "RPBE": 31.26, "PBEsol": 31.26}, "shifts": [{"from": "the substrate's own line", "eV": {"r²SCAN": -0.13, "RPBE": -0.13, "PBEsol": -0.13}, "initial-state_part_in_r²SCAN_eV": 0.01, "final-state_part_in_r²SCAN_eV": -0.14}], "in_r²SCAN": {"bader_charge_without_and_with_the_hole_e": [0.23, -0.34], "range_of_the_like_atoms'_initial-state_shifts_from_this_one_eV": [-0.08, 0.07], "correction_for_the_hole's_images_already_included_eV": 0.0}}, {"line": "W 4f7/2", "atom": "W6", "which_is": "surface W bonded to 10 W, and to Sn of the species", "atoms_like_it_with_itself": 2, "bond_lengths_ang": {"W": "2.65 to 3.27", "species Sn": [2.73]}, "height_over_the_clean_face's_outermost_heavy_atom_ang": 0.0, "binding_energy_eV": {"r²SCAN": 31.02, "RPBE": 31.04, "PBEsol": 31.05}, "shifts": [{"from": "the substrate's own line", "eV": {"r²SCAN": -0.37, "RPBE": -0.35, "PBEsol": -0.34}, "initial-state_part_in_r²SCAN_eV": -0.3, "final-state_part_in_r²SCAN_eV": -0.07}], "in_r²SCAN": {"bader_charge_without_and_with_the_hole_e": [-0.07, -0.69], "range_of_the_like_atoms'_initial-state_shifts_from_this_one_eV": [0.0, 0.25], "correction_for_the_hole's_images_already_included_eV": 0.0}}], "agreement_of_the_functionals": {"shifts_whose_sign_they_agree_on": 5, "shifts_whose_sign_they_disagree_on": 0, "other_shifts_within_0.1_eV_of_zero_in_one_or_more": 1, "their_mean_span": "0.10 eV, or 7% of the shifts' mean size"}, "clean_face's_top_atoms'_binding_energies_in_r²SCAN_eV": ["W bonded to 10 W, 0.0 Å deep: 31.16", "W bonded to 14 W, 2.2 Å deep: 31.40"], "structure": {"about": "In Å, with z along the outward normal. The atoms with lines are numbered, and the rest of the species and the slab's nearest atoms follow.", "cell_ang": [[10.951, 0.0, 0.0], [-3.65, 10.325, 0.0], [0.0, 0.0, 19.0]], "atoms": ["Sn1 0.00 0.00 0.00", "Cl2 7.05 -2.91 -0.33", "W3 1.06 1.42 -2.20", "W4 2.90 -3.77 -2.17", "W5 0.10 4.02 -2.26", "W6 -0.84 -1.23 -2.28", "Cl 1.40 3.25 -0.32", "Cl 3.27 -2.03 -0.31", "Cl 1.28 -4.70 -0.35", "W 0.03 -3.74 -2.26", "W 8.37 -3.81 -2.24", "W 1.87 -1.11 -2.19", "W 4.62 -1.14 -2.25", "W 2.87 3.96 -2.26", "W 1.04 -6.39 -2.25", "W 5.59 -3.77 -2.27", "W 7.36 -1.17 -2.23", "W -1.74 -2.47 -4.44", "W 1.00 5.28 -4.43", "W -0.81 2.69 -4.41", "W 0.10 0.10 -4.43", "W 1.92 2.70 -4.43", "W 3.75 -2.47 -4.42", "W 3.81 1.38 -2.29", "W 1.92 -5.06 -4.42", "W -1.72 1.39 -2.23", "W 1.02 -2.48 -4.41", "W -2.64 0.12 -4.43", "W 2.83 0.11 -4.42"]}, "run_times": ["the ground state of a slab in VASP, in PBEsol and then RPBE and then r²SCAN (69 atoms): 4,607 s on 16 vCPUs (AMD EPYC).", "a core hole of a slab in VASP, in PBEsol and then RPBE and then r²SCAN, 6 runs (69 atoms): 5,460 to 10,109 s each on 16 vCPUs (AMD EPYC, Intel Xeon)."]}